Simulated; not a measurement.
{"material": "amorphous Ga₅₁Si₃₀W₁₉ oxide", "nominal_atomic_percent": {"Ga": 17.38, "O": 65.93, "Si": 10.22, "W": 6.47}, "how_its_cells_were_made": "The learned potential PET-MAD-S 1.6 cooled 6 melts of about 101 atoms (starting temperature 3500 to 4100 K) at 77 to 91 K/ps, with its pressure corrected to DFT's, to 45% of their starting temperature, and then to 300 K in a few ps. VASP, in r²SCAN+rVV10 without spin, then relaxed each glass's atoms and volume at 0 K. Springs kept the hot anions from pairing. So fast a quench leaves more disorder than a real glass has, and the composition may really crystallise or unmix.", "cell": "Number 3 of 6. One cell's values scatter about the glass's.", "atoms_in_the_cell": {"Ga": 18, "O": 68, "Si": 10, "W": 7}, "structure": {"method": "A learned potential's quench, last relaxed in r²SCAN+rVV10 by our DFT code.", "cubic_cell_side_angstrom": 11.449, "positions_angstrom": {"Ga": [[9.28, 3.67, 8.06], [0.42, 11.27, 0.36], [3.42, 5.92, 7.31], [3.61, 0.44, 1.22], [7.67, 3.08, 5.3], [5.6, 8.91, 3.96], [1.28, 2.71, 0.48], [9.68, 1.68, 10.68], [11.14, 4.39, 9.94], [7.69, 8.93, 1.32], [9.67, 6.18, 1.11], [10.68, 9.04, 6.06], [11.41, 6.79, 4.12], [6.93, 0.02, 4.93], [8.37, 8.39, 4.23], [10.31, 1.55, 2.29], [9.27, 0.96, 6.24], [10.64, 9.92, 3.17]], "O": [[8.61, 1.19, 1.71], [9.9, 7.72, 4.89], [5.96, 9.15, 2.04], [0.02, 5.65, 5.59], [6.95, 4.68, 0.15], [1.57, 3.23, 2.23], [5.11, 6.9, 1.83], [8.43, 2.59, 6.94], [7.38, 10.86, 0.25], [0.99, 8.3, 5.18], [10.36, 2.75, 9.34], [6.37, 2.63, 1.85], [10.39, 10.46, 4.91], [9.23, 8.99, 7.2], [6.79, 7.33, 3.91], [10.75, 1.87, 5.78], [4.8, 8.96, 5.72], [8.69, 4.4, 4.63], [5.11, 0.1, 5.08], [2.32, 7.68, 1.16], [8.69, 8.82, 11.23], [10.58, 3.0, 3.3], [4.57, 8.36, 11.07], [4.43, 7.17, 8.26], [3.67, 1.09, 2.98], [10.17, 0.34, 7.94], [0.39, 9.62, 7.51], [4.37, 4.45, 6.99], [3.21, 6.74, 5.6], [2.63, 10.57, 4.95], [6.43, 4.99, 2.77], [5.2, 0.83, 0.47], [7.15, 9.68, 4.68], [8.11, 2.55, 10.88], [4.49, 10.11, 8.77], [5.92, 3.24, 5.17], [3.51, 10.1, 1.44], [11.21, 6.95, 0.55], [0.6, 9.49, 0.37], [9.59, 4.93, 11.06], [11.02, 1.89, 0.52], [8.02, 10.42, 9.15], [2.01, 0.99, 0.53], [2.89, 8.94, 7.04], [8.93, 9.26, 2.66], [6.43, 0.11, 2.89], [7.89, 6.93, 1.57], [1.7, 5.8, 7.8], [1.21, 4.07, 10.78], [1.53, 5.98, 3.29], [1.17, 3.53, 6.6], [6.64, 8.95, 7.53], [1.36, 0.97, 7.19], [1.71, 1.64, 4.7], [11.19, 11.38, 2.2], [3.53, 4.05, 4.45], [8.66, 4.03, 1.96], [10.25, 5.7, 2.89], [8.16, 1.36, 4.68], [0.17, 8.36, 2.73], [0.81, 11.41, 9.88], [8.0, 4.53, 9.03], [7.83, 11.23, 6.68], [9.83, 11.3, 10.84], [3.76, 8.51, 3.6], [3.62, 4.9, 1.71], [3.78, 2.02, 6.05], [10.78, 4.87, 8.09]], "Si": [[0.71, 8.11, 1.17], [8.11, 4.17, 10.58], [0.58, 5.02, 6.93], [7.06, 4.05, 1.65], [8.54, 10.3, 10.65], [6.54, 6.56, 2.49], [0.85, 2.07, 5.99], [7.99, 9.87, 7.62], [9.58, 4.25, 3.32], [4.45, 3.48, 5.73]], "W": [[2.82, 8.46, 5.27], [3.42, 0.71, 4.71], [2.55, 4.54, 2.97], [0.37, 11.26, 8.18], [4.06, 8.38, 1.23], [6.82, 0.87, 1.4], [4.78, 8.85, 7.66]]}}, "density": {"method": "The volume that VASP's r²SCAN+rVV10 gave after the learned potential's quench.", "known_error": "It was 4% from the measured density (root mean square) in 45 oxide glasses and dense films.", "g_per_cm3": 4.33}, "thermal_conductivity": {"method": "Calculated by the harmonic theory of Allen and Feldman, in r²SCAN+rVV10 without spin, by our plane-wave PAW DFT code. That relaxed the cell's atoms again at its volume, to 0.003 eV/Å, and found its force constants by perturbation theory, at 500 eV and Γ. They were interpolated to 4×4×4 wavevectors, with the long-ranged forces of the Born charges. A mode's diffusivity sums its couplings to the others by the heat flux, and we gave that sum's delta function a Gaussian's standard deviation of 1.2 meV, which is four spacings of the lower half of the modes. The modes have Bose–Einstein statistics, and the structure is frozen at every temperature. Anharmonicity, the long free paths of sound waves, any electrons' heat and a film's interfaces are left out.", "known_error": "It usually reads low, and it failed its check on films. For about 55 bulk oxide glasses at room temperature, it gave a median 0.8 of the measured value, and 0.65 to 1.1 for eight in ten. About a quarter of those were measured as diffusivities, which we multiplied by our own heat capacities. For 19 oxide and nitride films the median was 0.8 too, but that range was 0.5 to 1.6, and it predicted the changes between one laboratory's films no better than assuming none. In–Zn and In–Ga–Zn oxides read 0.45 to 0.75, and no oxide of Hf or Zr could be checked. Other temperatures are nearly unchecked, and the cold values can be much lower still, as Si₃N₄'s was at 100 K.", "at_300_k_w_per_m_k": 0.547, "along_x_y_and_z_at_300_k_w_per_m_k": [0.605, 0.565, 0.473], "by_temperature_w_per_m_k": {"100 K": 0.326, "150 K": 0.418, "200 K": 0.476, "250 K": 0.517, "300 K": 0.547, "400 K": 0.588, "500 K": 0.614, "600 K": 0.63}}, "dielectric_response": {"method": "Perturbation theory in r²SCAN+rVV10 by our DFT code, on a shifted 2×2×2 mesh, with the ions' part from the harmonic modes at Γ. One soft mode can dominate that part in a cell.", "known_error": "These weren't themselves checked against measurements. In 356 oxide cells both constants were a median 2% above those of a method in VASP, whose static constant erred by about 25% against measured oxides. That one was 1.6 to 1.8 times too high for five of nine films with much La or Zr, and only 0.4 to 0.6 of the four highest measured constants, those of Nb₂O₅, SrTa₂O₆, LaLuO₃ and a bismuth borate.", "electronic_dielectric_constant": 2.91, "static_dielectric_constant": 7.86, "mean_born_charges_e": {"Ga": 2.95, "O": -1.76, "Si": 3.41, "W": 4.67}}, "run_times": ["r²SCAN+rVV10 relaxation, perturbation theory with a field and Allen–Feldman sums in our DFT code (103 atoms): 594 s on 16 vCPUs (AMD EPYC)."]}